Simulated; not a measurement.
{"formula": "Tl6SI4", "space_group": "P4/mnc", "property": "relaxed structure and ground state", "method": {"name": "r²SCAN0", "program": "dft", "in_general": "The crystal is relaxed with density functional theory in a plane-wave PAW code, using r²SCAN0, a hybrid of r²SCAN with a quarter of exact exchange, with spin. DFT starts from a learned potential's guess (PET-MAD or PET-OMat) where that lies near the starting structure, and from the starting structure too where the guess goes far. A few collinear magnetic orders are tried wherever a moment survives, and the relaxation keeps the starting symmetry unless such an order lowers it. All this is at 0 K, for perfectly ordered crystals, without zero-point energy, spin–orbit coupling, a Hubbard U or long-range dispersion forces. Here r²SCAN relaxes each crystal first and searches its magnetic orders. r²SCAN0 then relaxes it again on a coarser k-mesh, and its energy is corrected to the usual mesh by the change that r²SCAN shows between the two. In HSE06, where we tested it, that leaves an error of about 2 meV per atom in an insulator, and up to 20 in a metal. Where both functionals give a crystal no moments and a gap of over 0.15 eV, and r²SCAN shows that the coarser mesh displaces its structure, that is corrected in the same way.", "caveats": ["r²SCAN0 is meant for wide gaps. In our tests, those that it put under 5 eV were 0.8 eV too wide on average.", "Spin–orbit coupling, which is left out, may narrow this gap. In our tests on 202 insulators with thallium, pooled over methods from PBE and r²SCAN to hybrids and G₀W₀, it took 0.15 eV off the gap in the median, and up to 1.0."]}, "structure": {"cell": {"a": 9.331, "c": 9.861}, "sites": [["Tl", "4e", 0, 0, 0.2928], ["Tl", "8h", 0.1007, 0.3046, 0], ["S", "2a", 0, 0, 0], ["I", "8g", 0.1666, 0.6666, 0.25]], "relaxed_in": "r²SCAN0", "starting_structure": "a measured one from the Crystallography Open Database", "before_relaxation": {"space_group": "P4/mnc", "cell": {"a": 9.176, "c": 9.588}, "sites": [["Tl", "4e", 0, 0, 0.2984], ["Tl", "8h", 0.1076, 0.3101, 0], ["S", "2a", 0, 0, 0], ["I", "8g", 0.1623, 0.6623, 0.25]]}}, "values": {"volume_Å3_per_atom": 39.03, "density_g_per_cm3": 6.83, "formation_energy_eV_per_atom": -0.74, "band_gap_eV": 3.08, "least_direct_gap_eV": 3.08, "magnetic_order": "none"}, "measured": ["Measured at an unlisted temperature: a = 9.176 Å and c = 9.588 Å (Nguyen et al., Chemistry of Materials, 2013; COD 4001792). The relaxed volume is 6.3% larger. In the measured cell, the relaxed fractional coordinates put every atom within 0.09 Å of its measured place."], "notes_on_the_results": {"notes": ["Relaxed Tl₆SI₄: space group P4/mnc, 22 atoms in the primitive cell, 39.03 Å³ per atom, 6.83 g/cm³", "Neighbours: Tl1 has 1 S at 2.89 Å and 4 I at 3.50 Å. Tl2 has 1 S at 2.99 Å and 4 I (2 at 3.52 and 2 at 3.53 Å) [2 more I at 4.23 Å]. S has 6 Tl (2 at 2.89 and 4 at 2.99 Å). I has 6 Tl (2 at 3.50, 2 at 3.52 and 2 at 3.53 Å).", "Formation energy: −0.740 eV per atom, from hcp Tl (space group P6_3/mmc), orthorhombic S₈ (space group Fddd) and solid I₂ (space group Cmce).", "Magnetism: no moments.", "r²SCAN had relaxed the crystal to 38.80 Å³ per atom.", "Band gap (r²SCAN0): 3.08 eV, direct, at Γ. Spin–orbit coupling, which is left out, may narrow this gap. In our tests on 202 insulators with thallium, pooled over methods from PBE and r²SCAN to hybrids and G₀W₀, it took 0.15 eV off the gap in the median, and up to 1.0. On this structure r²SCAN's gap is 2.00 eV, and direct. r²SCAN0 is meant for wide gaps. In our tests, those that it put under 5 eV were 0.8 eV too wide on average."]}, "run_times": {"this_calculation": ["r²SCAN single point, 3 runs (22 atoms): from 8 s (8 k-points) to 27 s (3×3×3 k-mesh, spin-polarised) on 4 vCPUs (AMD EPYC), summing to 53 s.", "r²SCAN relaxation, 2 runs (22 atoms): 20 s (54 k-points, 2 steps) and 21 s (3×3×3 k-mesh, 5 steps) on 16 vCPUs (Intel Xeon).", "r²SCAN0 relaxation (22 atoms, 8 k-points, 4 steps): 45 s on 32 vCPUs (AMD EPYC).", "r²SCAN single point with band energies (22 atoms, 3×3×3 k-mesh, bands at 52 k-points): 19 s on 16 vCPUs (AMD EPYC).", "r²SCAN single point with band energies (22 atoms, 3×3×3 k-mesh, bands at 5 k-points): 13 s on 4 vCPUs (AMD EPYC).", "r²SCAN0 single point (22 atoms, 3×3×3 k-mesh): 29 s on 32 vCPUs (AMD EPYC).", "Together these used 60 vCPU-minutes."]}}